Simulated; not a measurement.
{"formula": "CaAg2F8", "space_group": "P4/mcc", "property": "refractive index and optical absorption", "method": {"name": "r²SCAN by independent particles, moved to HSE06's gap, without excitons, local fields, phonons or spin–orbit coupling", "program": "dft", "known_error": "In our tests on 54 crystals with direct gaps over 1.2 eV, it missed the refractive index measured below the gap by 3% on average, while Abbe numbers were about a quarter too high, and absorption near the edge was often only half the measured."}, "notes": ["If this gap lies between the filled and the empty d levels of Ag, excitations within that shell can absorb light far below it.", "The onsets share the error of HSE06's gap. In our one test on a compound with trivalent Cu, Ag or Au, the mixed-valent AgO, HSE06's gap was a few tenths of an eV narrower than the measured one, though it often overstates other metals' gaps between d levels.", "The remaining notes are on the crystal's structure and ground state.", "In our tests on oxides and fluorides of Cu or Ag that is beyond divalent, the gap in r²SCAN was typically 45 to 65% narrower than HSE06's, which may itself be too wide."], "structure": {"cell": {"a": 5.583, "c": 10.602}, "sites": [["Ag", "4e", 0, 0.5, 0], ["Ca", "2a", 0, 0, 0.25], ["F", "16n", 0.1594, 0.3081, 0.1251]], "relaxed_in": "r²SCAN", "starting_structure": "a guess, made by putting other elements into another crystal's structure, and relaxing or resizing it with learned potentials"}, "values": {"refractive_index_at_long_wavelengths": 1.68, "electronic_permittivity": 2.84, "refractive_index_at_589_nm": 1.73, "refractive_index_at_589_nm_by_polarisation": {"across c": 1.67, "along c": 1.84}, "birefringence_at_long_wavelengths": 0.145, "birefringence_at_589_nm": 0.163, "abbe_number": 21, "onset_of_direct_absorption_at_1_per_μm_eV": 3.86, "onset_above_band_gap_eV": 0.44, "onset_of_direct_absorption_at_10_per_μm_eV": 4.8, "direct_absorption_at_589_nm_per_μm": 0, "efficiency_of_an_ideal_solar_cell_0.5_μm_thick_by_direct_absorption_percent": 0.2}, "ground_state": {"method": "r²SCAN", "program": "dft", "energy_above_hull_meV_per_atom": 0, "magnetic_order": "none"}, "notes_on_the_results": {"notes": ["Every transition is moved up by 1.67 eV, which makes the least direct gap 3.52 eV, as in HSE06. The band gap in HSE06 is 3.42 eV, and without phonons nothing is absorbed between the two.", "The transition across r²SCAN's least direct gap, at M, is forbidden or nearly so: its Kane energy 2|p|²/m is under 0.01 eV. The first transition at that point whose mean Kane energy is 1 eV or more lies 2.45 eV higher.", "Direct absorption that is under 1 per μm, but can still matter in a thick piece, begins at the least direct gap of 3.52 eV.", "The polarisations' onsets lie close together: their spread, from where one reaches 1 per μm to where all do, is 0.05 eV.", "Up to 11 eV, the mean ε₂, smoothed, has peaks of 0.62 at 4.4 eV, 3.0 at 5.5 eV and 8.1 at 6.3 eV.", "In hindsight, the test on AgO probably shows no error of HSE06's."]}, "run_times": {"this_property": ["HSE06 single point (22 atoms, 32 k-points): 15 s on 16 vCPUs (AMD EPYC).", "r²SCAN single point with independent-particle optics, 2 runs (22 atoms, 75 k-points): 21 s (1 k-point for the optics, 43 empty bands) and 4.6 min (80 empty bands) on 4 vCPUs (AMD EPYC).", "Together these used 24 vCPU-minutes."]}}